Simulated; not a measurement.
{"formula": "Ni2PtGe", "space_group": "P4/mmm", "property": "orbital make-up of the electronic states", "method": {"name": "r²SCAN, with Löwdin's projections of the states", "program": "our DFT code", "known_error": "In our tests on 61 crystals, our DFT code and VASP agreed within 0.05 eV on a centre and 1 point on a share nine times in ten, but another choice of orbitals often changes a share by 10 to 60% of itself, and typically moves a centre by 0.1 eV, or by 0.3 for an early metal's d and 0.7 for a metal's p."}, "notes": ["Our DFT code projects the states on free atoms' orbitals, made orthogonal by Löwdin's method, and our own script averages over energy, so counts and shares are approximate.", "A shell's centre is the mean energy of the middle 80% of its filled states, over all its element's atoms, and its marks are the means around their 10% and 90% points. Its count includes its share of the bonds, so a formally empty shell has one too.", "Energies are from the Fermi level, and states are counted down to −12 eV, or −17 for Ge 4s and Ge 4p. A shell may have gaps between its marks, so its centre is a mean and needn't be a level. Weight in a distant band can pull a mark far out, and the centre too.", "Densities of states are of both spins, and are converged to about 5%, except beside narrow peaks and in dips. Those at the Fermi level are averaged over about 0.1 eV, so beside a steep edge they take in its tail.", "The rest of the states lies in shells that aren't named, such as most elements' outer s, or in no orbital, as between the atoms. Most metals' empty p shells aren't projected on, so their neighbours' counts and shares take in part of that weight.", "These states are calculated without spin–orbit coupling, which would split Pt 5d."], "values": {"filled_shells": {"Ni 3d": {"electrons_per_atom": 8.9, "centre_eV": -1.8, "lower_mark_eV": -4.1, "upper_mark_eV": -0.7}, "Pt 5d": {"electrons_per_atom": 9.0, "centre_eV": -4.23, "lower_mark_eV": -6.3, "upper_mark_eV": -1.3}, "Ge 4s": {"electrons_per_atom": 1.5, "centre_eV": -9.74, "lower_mark_eV": -11.9, "upper_mark_eV": -2.4}, "Ge 4p": {"electrons_per_atom": 2.9, "centre_eV": -5.25, "lower_mark_eV": -7.7, "upper_mark_eV": -2.3}}, "states_at_the_fermi_level_per_eV_per_atom": 0.36, "mean_states_per_eV_per_atom_in_ranges_from_the_fermi_level": {"−1.5 to 0 eV": 1.71, "−0.3 to 0 eV": 0.67, "0 to 0.3 eV": 0.35, "0 to 1.5 eV": 0.46}, "shares_at_the_fermi_level_percent": {"Ni 3d": 73, "Pt 5d": 19, "Ge 4p": 6, "the rest": 2}, "states_at_the_fermi_level_per_eV_per_atom_of_its_element": {"Ni 3d": 0.53, "Pt 5d": 0.28, "Ge 4s": 0.001, "Ge 4p": 0.091}}, "structure": {"cell": {"a": 3.698, "c": 3.651}, "sites": [["Ni", "2e", 0, 0.5, 0.5], ["Pt", "1a", 0, 0, 0], ["Ge", "1c", 0.5, 0.5, 0]], "relaxed_in": "r²SCAN", "starting_structure": "a calculated one from the Alexandria database"}, "ground_state": {"method": "r²SCAN", "program": "our DFT code", "energy_above_hull_meV_per_atom": 17, "magnetic_order": "none"}, "notes_on_the_results": {"notes": ["Within 1.5 eV of the Fermi level the density of states, per eV and atom and averaged over about 0.1 eV, is highest (3.62) at −1.35 eV. It stays above half of that from −1.73 to −0.83 eV, which reaches beyond those 1.5 eV. Within 1.5 eV of the Fermi level it is lowest (0.33) at +0.10 eV."]}, "run_times": {"this_property": ["Our DFT code, r²SCAN single point with density of states (4 atoms, 10×10×10 k-mesh, 18×18×18 k-mesh for the density of states): 29 s on 4 vCPUs (AMD EPYC)."]}}